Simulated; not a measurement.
{"layers_of": "NO", "formula": "NO", "series": "Only the coverage changes.", "face": "NiAl(100)", "about": "Part of a network of reactions for the thermal atomic layer deposition of NiAl on itself. The slab was cut from the crystal at rev-vdW-DF2's lattice (a = 2.881 Å), and is 8.6 Å thick, with its lowest 57% of atoms held and Al outermost. In rev-vdW-DF2 its surface energy is 26% above that of the lowest face that was tried, (110), at chemical potentials midway between those of the film's equilibria with its two neighbouring solids. In rev-vdW-DF2's tests of this slab with Cl, CO and an adatom, a finer k-mesh than the energies' moved an energy of adsorption by up to 0.02 eV (1.4%), a wider cell (where the site was the same) by 0.007 eV (0.4%), and more held layers by 0.03 eV (1.9%), where the percentages are of those energies' mean size.", "method": "Plane-wave PAW DFT in our DFT code. rev-vdW-DF2 made the structures and vibrations, from starts that learned potentials proposed, and r²SCAN+rVV10, optB88-vdW and RPBE are single points on those structures. optB88-vdW is close kin to rev-vdW-DF2, so their agreement shows little. RPBE has no dispersion, so it binds large fragments too weakly, to the slab and to each other. A star marks what is adsorbed. Energies are electronic, with no zero-point energy unless they say so. PET-MAD ran with D3 dispersion. The slab is Al48Ni36, with its lowest 48 atoms held, in a cell of 1.00 nm² by 25 Å, with a dipole correction. Its k-mesh is 2×2 shifted for structures and 3×3 shifted for energies, which are extrapolated from a Gaussian smearing of 0.2 eV. Each energy had a search for lower electronic states. rev-vdW-DF2's also tested for a magnet, and the other methods have spin only where it found one. Each layer is the lowest that was found with every copy whole and touching the slab, and with no atom of the slab over about 1.8 Å from its site. It has to repeat with the cell, so an order that doesn't fit is missed. Copies may not come within bonding distance, of about 1.25 single bonds, except by metal, Si or B atoms, or as bare P. Nothing here tests a layer against breaking up, or against a compound of the film.", "known_errors": ["Against 9 binding energies of H, O and small molecules on Ru, Rh and Ir, derived from measurements, the mean absolute error was 0.33 eV (29% of the mean size) in rev-vdW-DF2, 0.49 (43%) in r²SCAN+rVV10, 0.33 (29%) in optB88-vdW and 0.29 (25%) in RPBE. In rev-vdW-DF2, all of them were too strong. RPBE's error is mostly that of NH₃ and two alkanes, which it binds too weakly or not at all. In rev-vdW-DF2, 7 differences between them of over 0.2 eV (0.61 on average) were 25% off, and 100% had the right sign. So rev-vdW-DF2 missed our pass mark (0.2 eV and 25%, with differences under 50% off and 85% right in sign). Trends between faces are barely tested. No measured case had a halogen, a precursor or a large ligand, or was on Mo or a compound.", "Against the 7 densest layers seen in vacuum on Ru and Rh, the mean absolute error was 0.10 of a layer (17% of the mean size) in rev-vdW-DF2, 0.14 (23%) in r²SCAN+rVV10, 0.10 (17%) in optB88-vdW and 0.08 (14%) in RPBE. Ours end where one more molecule binds by under 30 kT, partly at assumed temperatures, and Cl's and Br's were 56% and 31% too dense in rev-vdW-DF2, though slow sticking may limit the measured ones. Against 2 measured falls of binding with coverage on Ru, the mean absolute error was 0.18 eV (41% of the mean size) in rev-vdW-DF2, 0.15 (34%) in r²SCAN+rVV10, 0.18 (40%) in optB88-vdW and 0.07 (16%) in RPBE. So rev-vdW-DF2 met our pass mark (20% in the layers, and 0.2 eV and 50% in the falls). No measured case was of a large ligand, or on Mo or a compound.", "For 42 random fragments and faces, a search twice as long from another seed differed by 0.010 eV a copy on average over 216 counts (4% of their mean change with coverage), and 0.24 at worst, where no atom of the slab had moved by over 0.8 Å. Where one had, it was 0.037 eV a copy on average over 69 counts (11% of their mean change with coverage), and 0.23 at worst.", "In 54 random cases with no spin in the narrower cells, VASP's r²SCAN+rVV10 gave the changes in a copy's mean energy with coverage within 0.011 eV of this program's on average (2.4% of their mean size), and 0.05 eV at worst."], "search": "At each count the learned potential PET-MAD began 48 to 112 relaxations, of ordered and random arrangements and of changes to the lowest. Another learned potential also ranked the lowest, with short anneals. DFT relaxed up to 4 of each count, and a lower one may exist.", "reaction": "NO(g) → NO*", "how_to_read": "A further copy's energy is the mean for those added since the row before. Structures have z from the clean slab's highest atom. Only the last listed copy vibrates, with everything else still, and it needn't be a typical one.", "clean_face_in_rev-vdW-DF2": {"sides_Å": [[10.39, 0.0], [-3.99, 9.59]], "repeats_of_its_smallest_cell": 12, "work_function_eV": 4.22, "highest_atoms_Å": "Ni 2.40 8.79 -1.36; Ni 4.79 7.19 -1.37; Ni 7.19 5.59 -1.36; Ni -1.60 7.99 -1.37; Ni 0.80 6.39 -1.37; Ni 3.20 4.79 -1.37; Ni 5.59 3.20 -1.37; Ni 7.99 1.60 -1.36; Ni -0.80 4.00 -1.36; Ni 1.60 2.40 -1.36; Ni 3.99 0.80 -1.37; Ni 0.00 0.00 -1.37; Al 2.80 6.79 0.00; Al 5.19 5.19 0.00; Al 7.59 3.59 0.00; Al -1.20 5.99 0.00; Al 1.20 4.40 0.00; Al 3.60 2.80 0.00; Al 5.99 1.20 0.00; Al 4.39 9.19 0.00; Al -0.40 2.00 0.00; Al 2.00 0.40 0.00; Al 0.40 8.39 0.00; Al 6.79 7.59 0.00"}, "layers": [{"copies": 1, "per_nm²": 1.0, "each_further_copy_eV": {"rev-vdW-DF2": -3.98, "r²SCAN+rVV10": -4.09, "optB88-vdW": -4.13, "RPBE": -3.18, "range": "0.95 eV, 25% of their mean size (0.15 eV without RPBE)", "signs": "agree"}, "in_rev-vdW-DF2": {"copies_by_their_bonds": {"N to 2 Al; O to 2 Al": 1}, "bonds_to_the_slab_Å": {"N–Al": "1.90", "O–Al": "1.91"}, "mean_bader_charge_e": -2.46, "work_function_eV": 4.43, "largest_move_of_a_slab_atom_Å": 0.31, "the_last_copy's_wavenumbers_cm-1": "236 359 377 393 540 563", "structure_Å": "N 4.96 3.62 1.16; O 6.27 2.74 1.22"}}, {"copies": 3, "per_nm²": 3.0, "each_further_copy_eV": {"rev-vdW-DF2": -3.8, "r²SCAN+rVV10": -3.93, "optB88-vdW": -3.93, "RPBE": -2.91, "range": "1.02 eV, 28% of their mean size (0.13 eV without RPBE)", "signs": "agree"}, "mean_of_all_copies_eV": {"rev-vdW-DF2": -3.86, "r²SCAN+rVV10": -3.98, "optB88-vdW": -3.99, "RPBE": -3.0}, "in_rev-vdW-DF2": {"copies_by_their_bonds": {"N to 2 Al; O to 2 Al": 2, "N to 2 Al and 1 Ni; O to 2 Al": 1}, "bonds_to_the_slab_Å": {"N–Al": "1.88 to 1.90", "N–Ni": "2.19", "O–Al": "1.89 to 1.91"}, "to_the_nearest_other_copy_Å": "2.98", "mean_bader_charge_e": -2.43, "work_function_eV": 4.77, "largest_move_of_a_slab_atom_Å": 0.3, "the_last_copy_is_bonded": "N to 2 Al; O to 2 Al", "the_last_copy's_wavenumbers_cm-1": "242 371 389 403 568 583", "structure_Å": "N 3.57 5.46 1.15; O 2.67 4.18 1.22; N 4.48 0.48 0.62; O 3.30 1.27 1.19; N -4.47 8.98 1.15; O -3.63 10.31 1.22"}}, {"copies": 4, "per_nm²": 4.0, "each_further_copy_eV": {"rev-vdW-DF2": -3.77, "r²SCAN+rVV10": -4.01, "optB88-vdW": -3.83, "RPBE": -2.68, "range": "1.33 eV, 37% of their mean size (0.24 eV without RPBE)", "signs": "agree"}, "mean_of_all_copies_eV": {"rev-vdW-DF2": -3.84, "r²SCAN+rVV10": -3.99, "optB88-vdW": -3.95, "RPBE": -2.92}, "in_rev-vdW-DF2": {"copies_by_their_bonds": {"N to 2 Al and 1 Ni; O to 2 Al": 3, "N to 2 Al; O to 2 Al": 1}, "bonds_to_the_slab_Å": {"N–Al": "1.87 to 1.89", "N–Ni": "2.23 to 2.26", "O–Al": "1.89 to 1.91"}, "to_the_nearest_other_copy_Å": "2.95 to 2.96", "mean_bader_charge_e": -2.39, "work_function_eV": 4.67, "largest_move_of_a_slab_atom_Å": 0.29, "the_last_copy_is_bonded": "N to 2 Al and 1 Ni; O to 2 Al", "the_last_copy's_wavenumbers_cm-1": "214 352 394 407 652 729", "structure_Å": "N 4.51 0.48 0.64; O 3.34 1.27 1.20; N -1.30 4.35 0.64; O -0.11 3.58 1.20; N 3.64 5.47 1.13; O 2.79 4.18 1.25; N -4.32 9.10 0.65; O -3.54 10.27 1.20"}}, {"copies": 6, "per_nm²": 6.0, "each_further_copy_eV": {"rev-vdW-DF2": -3.7, "r²SCAN+rVV10": -3.93, "optB88-vdW": -3.81, "RPBE": -2.63, "range": "1.30 eV, 37% of their mean size (0.23 eV without RPBE)", "signs": "agree"}, "mean_of_all_copies_eV": {"rev-vdW-DF2": -3.79, "r²SCAN+rVV10": -3.97, "optB88-vdW": -3.91, "RPBE": -2.82}, "in_rev-vdW-DF2": {"copies_by_their_bonds": {"N to 4 Al and 1 Ni; O to 2 Al": 3, "N to 3 Al and 1 Ni; O to 2 Al": 1, "N to 2 Al; O to 2 Al": 1, "N to 2 Al and 1 Ni; O to 2 Al": 1}, "bonds_to_the_slab_Å": {"N–Al": "1.84 to 2.50", "N–Ni": "1.98 to 2.16", "O–Al": "1.85 to 1.91"}, "to_the_nearest_other_copy_Å": "2.67 to 2.89", "mean_bader_charge_e": -2.43, "work_function_eV": 4.76, "largest_move_of_a_slab_atom_Å": 0.49, "the_last_copy_is_bonded": "N to 4 Al and 1 Ni; O to 2 Al", "the_last_copy's_wavenumbers_cm-1": "258 314 425 459 597 713", "structure_Å": "N 1.38 1.89 0.55; O 2.17 3.00 1.31; N 5.21 7.64 0.68; O 4.39 6.51 1.24; N -0.44 3.89 0.38; O -1.51 4.58 1.31; N 0.37 6.73 0.51; O 1.54 6.05 1.28; N 7.74 1.95 0.39; O 8.72 1.12 1.25; N 5.22 2.82 0.52; O 5.84 4.00 1.33"}}, {"copies": 8, "per_nm²": 8.0, "each_further_copy_eV": {"rev-vdW-DF2": -3.84, "r²SCAN+rVV10": -4.09, "optB88-vdW": -3.98, "RPBE": -2.83, "range": "1.26 eV, 34% of their mean size (0.25 eV without RPBE)", "signs": "agree"}, "mean_of_all_copies_eV": {"rev-vdW-DF2": -3.8, "r²SCAN+rVV10": -4.0, "optB88-vdW": -3.92, "RPBE": -2.82}, "in_rev-vdW-DF2": {"copies_by_their_bonds": {"N to 4 Al and 1 Ni; O to 2 Al": 8}, "bonds_to_the_slab_Å": {"N–Al": "1.83 to 2.47", "N–Ni": "1.96 to 2.18", "O–Al": "1.85 to 1.90"}, "to_the_nearest_other_copy_Å": "2.64 to 2.67", "mean_bader_charge_e": -2.44, "work_function_eV": 5.13, "largest_move_of_a_slab_atom_Å": 0.41, "the_last_copy's_wavenumbers_cm-1": "290 320 439 465 654 702", "structure_Å": "N 1.43 1.95 0.51; O 2.22 3.02 1.31; N 5.13 7.54 0.55; O 4.44 6.43 1.31; N 2.73 8.63 0.37; O 1.69 9.34 1.31; N -0.43 3.87 0.36; O -1.49 4.53 1.31; N 0.54 6.66 0.36; O 1.56 5.97 1.32; N -1.91 7.64 0.55; O -1.24 8.80 1.31; N 7.71 1.89 0.36; O 8.76 1.17 1.30; N 5.24 2.88 0.51; O 5.92 4.01 1.32"}}, {"copies": 10, "per_nm²": 10.0, "each_further_copy_eV": {"rev-vdW-DF2": -1.78, "r²SCAN+rVV10": -1.91, "optB88-vdW": -1.9, "RPBE": -0.67, "range": "1.24 eV, 79% of their mean size (0.13 eV without RPBE)", "signs": "agree"}, "mean_of_all_copies_eV": {"rev-vdW-DF2": -3.4, "r²SCAN+rVV10": -3.58, "optB88-vdW": -3.52, "RPBE": -2.39}, "in_rev-vdW-DF2": {"copies_by_their_bonds": {"N to 4 Al and 1 Ni; O to 2 Al": 8, "N to 2 Al": 1, "N to 3 Al and 1 Ni; O to 2 Al": 1}, "bonds_to_the_slab_Å": {"N–Al": "1.83 to 2.48", "N–Ni": "1.92 to 2.02", "O–Al": "1.83 to 1.87"}, "to_the_nearest_other_copy_Å": "2.46 to 2.84", "mean_bader_charge_e": -2.28, "work_function_eV": 5.48, "moment_of_the_cell_μB": 0.25, "largest_move_of_a_slab_atom_Å": 0.44, "the_last_copy_is_bonded": "N to 4 Al and 1 Ni; O to 2 Al", "the_last_copy's_wavenumbers_cm-1": "313 407 464 498 662 768", "structure_Å": "N 5.57 6.66 1.47; O 5.19 6.97 2.62; N 4.22 0.67 0.40; O 3.20 1.30 1.33; N -1.25 4.15 0.38; O -0.20 3.50 1.33; N 2.37 9.07 0.41; O 3.41 8.42 1.36; N 3.31 5.14 0.36; O 2.61 4.13 1.36; N 5.22 3.03 0.37; O 5.87 4.02 1.33; N 0.57 6.04 0.26; O 1.24 6.94 1.28; N -4.02 9.18 0.31; O -3.46 10.23 1.33; N 8.42 1.37 0.21; O 7.46 2.02 1.17; N -1.31 8.22 0.38; O -1.98 7.19 1.29"}}, {"copies": 11, "per_nm²": 11.0, "mean_of_all_copies_eV": {"rev-vdW-DF2": -3.33, "r²SCAN+rVV10": -3.51, "optB88-vdW": -3.48, "RPBE": -2.33}, "in_rev-vdW-DF2": {"copies_by_their_bonds": {"N to 4 Al and 1 Ni; O to 2 Al": 6, "N to 3 Al and 1 Ni; O to 2 Al": 2, "N to 2 Al and 1 Ni; O to 2 Al": 1, "N to 3 Al; O to 1 Al": 1, "N to 1 Al; O to 1 Al": 1}, "bonds_to_the_slab_Å": {"N–Al": "1.81 to 2.49", "N–Ni": "1.92 to 2.06", "O–Al": "1.78 to 1.92"}, "to_the_nearest_other_copy_Å": "2.39 to 2.73", "mean_bader_charge_e": -2.24, "work_function_eV": 5.6, "moment_of_the_cell_μB": 1.91, "largest_move_of_a_slab_atom_Å": 1.51, "the_last_copy_is_bonded": "N to 4 Al and 1 Ni; O to 2 Al", "the_last_copy's_wavenumbers_cm-1": "319 371 469 517 584 737", "structure_Å": "N 8.41 1.30 0.20; O 7.53 1.93 1.25; N 0.63 6.03 0.31; O 1.26 6.78 1.49; N 3.29 5.15 0.33; O 2.64 4.04 1.28; N -0.02 -0.48 0.28; O 0.51 0.59 1.31; N -1.27 8.14 0.52; O -2.04 7.09 1.41; N 5.27 2.89 0.40; O 5.92 3.99 1.27; N 4.12 0.63 0.37; O 3.06 1.31 1.29; N 2.21 9.04 0.37; O 3.28 8.46 1.29; N 5.24 6.69 1.27; O 4.54 6.54 2.53; N 5.36 0.59 2.84; O 4.71 -0.50 2.85; N 9.10 4.15 0.36; O 10.19 3.48 1.26"}}, {"copies": 14, "per_nm²": 14.1, "mean_of_all_copies_eV": {"rev-vdW-DF2": -2.18, "r²SCAN+rVV10": -2.19, "optB88-vdW": -2.26, "RPBE": -1.35}, "in_rev-vdW-DF2": {"copies_by_their_bonds": {"N to 2 Al": 8, "N to 3 Al and 1 Ni; O to 2 Al": 3, "N to 1 Al": 1, "N to 4 Al and 1 Ni; O to 2 Al": 1, "N to 2 Al and 1 Ni; O to 2 Al": 1}, "bonds_to_the_slab_Å": {"N–Al": "1.83 to 2.48", "N–Ni": "1.92 to 1.95", "O–Al": "1.81 to 1.90"}, "to_the_nearest_other_copy_Å": "2.27 to 2.70", "mean_bader_charge_e": -1.36, "work_function_eV": 6.26, "moment_of_the_cell_μB": 0.1, "largest_move_of_a_slab_atom_Å": 0.94, "the_last_copy_is_bonded": "N to 2 Al and 1 Ni; O to 2 Al", "the_last_copy's_wavenumbers_cm-1": "314 452 486 566 705 913", "structure_Å": "N 6.16 6.57 1.57; O 6.17 6.66 2.77; N 3.58 8.19 1.65; O 3.65 8.21 2.85; N 1.14 1.00 2.56; O 1.37 1.47 3.60; N 3.87 5.92 1.68; O 3.94 5.96 2.87; N 8.10 2.21 0.23; O 7.41 1.21 1.13; N -1.69 7.46 0.18; O -1.15 8.41 1.30; N 0.22 3.15 1.78; O 0.23 3.47 2.95; N 3.42 1.53 1.89; O 3.59 1.82 3.05; N 1.41 9.21 1.68; O 1.35 9.09 2.88; N 8.14 4.97 1.68; O 8.08 4.99 2.90; N 2.51 3.71 1.63; O 2.56 3.83 2.83; N 5.26 2.78 0.18; O 5.75 3.83 1.16; N 1.10 6.76 0.25; O 0.51 5.75 1.20; N 10.87 -0.25 0.22; O 9.73 0.36 0.91"}}], "denser_layers": "The search stopped once further copies bound over 3.5 eV more weakly than a lone one on PET-MAD. Beyond 11 in the cell further copies are unbound against NO(g) in every method, so those rows are forced packings. A real layer may saturate well before that, or take up more by rebuilding the face further.", "unevenness": "In rev-vdW-DF2 these counts lie above patches of a thinner and a denser layer: 10 (0.55 eV a cell). Either the copies gather into islands, or the denser layer rebuilds the face, or the cell or the search missed a lower arrangement.", "lower_structures": ["In rev-vdW-DF2, with 4 in the cell, a start in which a copy broke up ended 7.60 eV a cell lower, so that layer is at best metastable.", "In rev-vdW-DF2, with 8 in the cell, a start in which a copy broke up ended 4.89 eV a cell lower, so that layer is at best metastable.", "In rev-vdW-DF2, with 10 in the cell, a start in which two copies came within bonding distance ended 18.30 eV a cell lower, so that layer is at best metastable.", "In rev-vdW-DF2, with 11 in the cell, a start in which a copy broke up ended 5.86 eV a cell lower, so that layer is at best metastable."], "whether_the_methods_agree_on_further_copies": {"margin_eV": 0.05, "on_each_member's_sign": {"agree": 6, "disagree": 0}, "on_each_pair's_order": {"agree": 10, "disagree": 2, "too_close_to_tell": 3}}, "doubts": ["Some of these results are doubtful; see the notes after them."], "notes_on_the_results": {"doubts": ["The layer of 12 has no energy. In DFT a copy broke up.", "The layer of 13 has no energy. In DFT two copies joined.", "With 11, 14 in the cell, atoms of the slab move by up to 1.5 Å, which the listed structures don't show. So those energies include a lifting of atoms or a rebuilding of the face, which wasn't searched for itself. They can lie several eV a cell above the lowest, so no further copy's energy is listed between such a row and the next."]}, "run_times": ["a search for a fragment's layers with the learned potential PET-MAD (112 atoms): 4,973 s on 16 vCPUs (AMD EPYC).", "anneals by molecular dynamics, and relaxations with a learned potential, and not DFT, 10 runs (86 to 112 atoms): 111 to 171 s each on one shared H100.", "relaxations with a learned potential, and not DFT, 10 runs (86 to 112 atoms): 1 to 2 s each on one shared H100.", "rev-vdW-DF2 relaxation of a slab in our DFT code, 39 runs (84 to 112 atoms): 42 to 1,212 s each on 16 vCPUs (AMD EPYC, Intel Xeon).", "rev-vdW-DF2 single point on a slab in our DFT code, with a search for lower electronic states, 10 runs (84 to 112 atoms): 25 to 733 s each on 16 vCPUs (AMD EPYC, Intel Xeon).", "r²SCAN+rVV10 single point on a slab in our DFT code, with a search for lower electronic states, 6 runs (84 to 100 atoms): 98 to 214 s each on 16 vCPUs (AMD EPYC, Intel Xeon).", "optB88-vdW single point on a slab in our DFT code, with a search for lower electronic states, 6 runs (84 to 100 atoms): 37 to 116 s each on 16 vCPUs (AMD EPYC, Intel Xeon).", "RPBE single point on a slab in our DFT code, with a search for lower electronic states, 6 runs (84 to 100 atoms): 23 to 58 s each on 16 vCPUs (AMD EPYC, Intel Xeon).", "rev-vdW-DF2 force constants of an adsorbate by finite differences in our DFT code, 8 runs (86 to 112 atoms): 147 to 768 s each on 16 vCPUs (AMD EPYC, Intel Xeon).", "r²SCAN+rVV10 single point on a slab in our DFT code, with a search for lower electronic states, 3 runs (104 to 112 atoms): 517 to 2,265 s each on 32 vCPUs (AMD EPYC, Intel Xeon).", "optB88-vdW single point on a slab in our DFT code, with a search for lower electronic states, 3 runs (104 to 112 atoms): 147 to 256 s each on 32 vCPUs (AMD EPYC, Intel Xeon).", "RPBE single point on a slab in our DFT code, with a search for lower electronic states, 3 runs (104 to 112 atoms): 140 to 189 s each on 32 vCPUs (AMD EPYC, Intel Xeon).", "rev-vdW-DF2 single point on a slab in our DFT code, with a search for lower electronic states, 2 runs (106 to 112 atoms): 245 to 257 s each on 32 vCPUs (AMD EPYC, Intel Xeon)."]}